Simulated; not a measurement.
{"formula": "SnP4O12", "space_group": "Pbcn", "property": "surface energy and band edges", "of": {"face": "(0 0 1)", "termination": "O (out of 3 O), with O at 0.15 Å, O at 0.80 Å, half a plane of P at 1.19 Å, P at 1.33 Å, O at 1.98 Å, 2 O (out of 3 O) at 2.34 Å and Sn at 3.46 Å beneath it as cut"}, "method": {"name": "r²SCAN on a slab, with HSE06 for the band edges that are marked so", "program": "dft", "known_error": "In our tests on ten faces, ionisation energies were on average 0.4 eV off in HSE06 and 0.8 in r²SCAN, and up to 1.1 and 1.7 too low (MgO), and seven faces' affinities 0.3 and 0.4 eV off on average, and up to 0.9 and 1.2; the surface energy is untested."}, "notes": ["The band edges are the crystal's own, and leave out the face's states in the gap.", "The cut isn't flat, but goes round some atoms.", "The cut breaks 3.8 Sn–O (2.04 Å) bonds per nm², for the two new faces together.", "The slab is bare and stoichiometric. A learned potential (PET-OMat) chose its cut and starting positions, from which r²SCAN relaxed it, with its middle held. A reconstruction may have been missed.", "The values leave out spin–orbit coupling.", "The remaining notes are on the crystal's structure and ground state.", "The gap in r²SCAN is typically 20 to 30% too narrow, by our tests."], "structure": {"cell": {"a": 13.205, "b": 7.893, "c": 9.172}, "sites": [["Sn", "4c", 0, 0.1621, 0.25], ["P", "8d", 0.1498, 0.3339, 0.0028], ["P", "8d", 0.1475, 0.0422, 0.5178], ["O", "8d", 0.0675, 0.0328, 0.6346], ["O", "8d", 0.0708, 0.3295, 0.1224], ["O", "8d", 0.1201, 0.1521, 0.3895], ["O", "8d", 0.1353, 0.436, 0.8732], ["O", "8d", 0.1749, 0.1391, 0.9602], ["O", "8d", 0.2462, 0.1164, 0.5886]], "relaxed_in": "r²SCAN", "starting_structure": "a calculated one from the Materials Project", "slab": {"atoms": 204, "thickness_A": 27.5, "surface_cell": {"a": 7.89, "b": 13.2, "gamma": 90.0}}}, "values": {"surface_energy_J_per_m2": 0.72, "ionisation_energy_eV": 11.45, "electron_affinity_eV": 6.92, "ionisation_energy_hse06_eV": 12.43, "electron_affinity_hse06_eV": 6.74, "gap_at_face_eV": 2.39, "filled_surface_states_above_valence_top_eV": 2.14, "tensile_surface_stress_averaged_over_directions_N_per_m": 0.3, "outer_atoms_move_out_from_slab_middle_A": {"O": 0.07}}, "ground_state": {"method": "r²SCAN", "program": "dft", "energy_above_hull_meV_per_atom": 19, "magnetic_order": "none"}, "run_times": {"this_property": ["The learned potential PET-OMat, first guess at the structure, which DFT may not use (68 atoms): 24 s on 4 vCPUs (AMD EPYC).", "The learned potential PET-OMat, screening and relaxations of candidate slabs, 6 runs: from 8 s (at most 128 atoms) to 16 min (at most 200 atoms, 7 faces) on 16 vCPUs, summing to 31 min.", "r²SCAN relaxation in a fixed cell (136 atoms, 6 k-points, cell with vacuum, 9 steps): 10 s on one H100 GPU.", "r²SCAN relaxation in a fixed cell, 5 runs (cell with vacuum): from 1.9 min (136 atoms, 4 k-points, 11 steps) to 11 min (204 atoms, 4 k-points, 29 steps) on 16 vCPUs (Intel Xeon), summing to 24 min.", "r²SCAN single point, 4 runs: from 22 s (68 atoms, 18 k-points) to 1.9 min (136 atoms, 6 k-points, cell with vacuum) on 4 vCPUs, summing to 4.6 min.", "r²SCAN single point, 7 runs (cell with vacuum): from 25 s (136 atoms, 2 k-points) to 2.2 min (204 atoms, 6 k-points) on 16 vCPUs (Intel Xeon), summing to 8.2 min.", "r²SCAN single point with band energies, 3 runs: from 10 s (68 atoms, 8 k-points, bands at 1 k-point) to 5.8 min (204 atoms, 6 k-points, bands at 12 k-points, cell with vacuum) on 16 vCPUs (Intel Xeon), summing to 12 min.", "HSE06 single point (68 atoms, 8 k-points): 42 s on 32 vCPUs (Intel Xeon).", "HSE06 single point, 2 runs (136 atoms, 2 k-points, cell with vacuum): 2.4 to 3.8 min each on 16 vCPUs (Intel Xeon).", "Together these used 22 vCPU-hours and 10 s of an H100.", "These runs were for 4 cuts of its faces together."]}}